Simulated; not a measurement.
{"property": "core-level binding energies and their shifts (XPS)", "surface": "bare MgO(100)", "species": "What this step leaves on the surface.", "step": "Dissociative adsorption, on bare MgO(100): WF₆ dissociates at its bond to F", "equation": "WF₆ → WF₅* + F*", "notation": "A star marks what is bound to the surface.", "molecules": ["WF₆, tungsten hexafluoride"], "structure_from": "r²SCAN+rVV10 in our DFT code relaxed it, after a search with a learned potential. In that functional the step's energy is -3.71 eV, where a negative one is downhill. That doesn't show that the step occurs, and the product may have lower forms.", "series": ["Core levels after a step on several surfaces: WF₆ dissociates at its bond to F, changing the surface"], "slab": "The slab was cut from the bulk crystal, with 3 planes, of which the lowest is held. Its back is bare and relaxed. Here its cell has 48 Mg, 48 O, W and 6 F in all, on 1.41 nm², which makes 0.71 of the added species per nm².", "definition": "A binding energy is the energy that takes one electron out of that atom's core shell, with the other electrons relaxed and the nuclei held, as in the main line of an X-ray photoelectron spectrum (XPS). It counts from the clean face's vacuum level, with the substrate's own lines held where they are on the clean face, as spectra are aligned in practice. A measured spectrum counts from the sample's Fermi level, and so lies several eV lower, so it's the distances between the lines here, the substrate's included, that compare with one. A shift is this line less the other, so that a positive one is a higher binding energy. Its initial-state part is the change in the depth of the shell's Kohn–Sham level without a hole, and its final-state part is the rest, which is negative where the hole is better screened. Satellites, multiplets and vibrations are left out.", "method": "Plane-wave PAW DFT in VASP 6.6.1, in r²SCAN, HSE06 and PBEsol, all on that one structure, with a cutoff of 450 eV, real-space projectors, Gaussian smearing of 0.05 eV, the Γ point, and the Coulomb kernel cut off across the vacuum. The PAW files are Mg_GW, O, W_sv_GW and F. Each energy is the difference of two self-consistent total energies, with and without the hole (ΔSCF). The hole is spherical and has no spin, and the rest of the core is frozen. The runs have no spin. The electron leaves the slab. Our own classical correction turns the thin slab, with a hole in every cell, into a thick solid with one hole. It treats the hole as a charge in a layered dielectric (after Komsa and Pasquarello, Phys. Rev. Lett. 110, 095505, 2013), whose permittivity is the slab's own answer to a field in r²SCAN. With a hole the bands' fillings are held, with few or no empty bands, so VASP's warnings of too few bands and of their order are expected. The energy is minimised until a step gains under 3 meV, or for at most 16 steps (twice, if those still gain over 30), in PBEsol from the ground state's orbitals, and then in each other functional from the last one's. That aims at the state which grows out of the ground state, though where the hole pulls an empty level down, electrons can drift into it. Charges are Bader's, from critic2, and count the hole's own. They're only a rough guide to a shift, since a hole makes its atom's basin swell, and the border between two atoms of one element moves easily. So a species' gain of Bader electrons overstates what the hole draws from the slab, most of all where its atom is bonded to the surface. A bond here is a distance within about 0.4 Å of the sum of two covalent radii.", "scale": "The calculation gives only differences, so each functional is made to match one measured line of each element, which no shift depends on: W 4f7/2 at 31.4 eV from the Fermi level in tungsten (as given by the X-Ray Data Booklet), with HSE06 made to match r²SCAN on a smaller cell of it; F 1s at 694.31 eV in HF gas (as given by Beach, 1985); Mg 2p3/2 at 49.5 eV from the Fermi level in magnesium (as given by the X-Ray Data Booklet), with HSE06 made to match r²SCAN on MgCp2 gas instead; O 1s at 539.9 eV in H2O gas (as given by Ozaki et al., 2016). ", "known_errors": "Our lab check was on OH, water and small molecules on oxides, half of them on TiO₂. r²SCAN missed 14 measured shifts between two lines of one element in one sample by 0.30 eV on average, or 11% of their mean size (HSE06 by 0.31 eV and PBEsol by 0.29 eV), and by 1.1 at most, and had the right sign in 14 of the 14 of 0.2 eV or more. It missed 4 distances between lines of unlike elements by 0.34 eV on average, or 0.16% (HSE06 by 0.26 eV and PBEsol by 0.53 eV), and by 0.5 at most. That met our own marks. It had no case like this one, with such a species on this sort of substrate, so these values' errors may be larger. A transition metal's own line in a compound is less sure: r²SCAN missed 6 measured shifts of Ti, Cr, Fe and Co between gases by 0.45 eV on average, or 18% (HSE06 by 0.30 eV). The scale of W and Mg is set in a metallic crystal, and carries over to other materials less well. On such scales r²SCAN's binding energies of gases were off from measurements by -0.1 to +0.1 eV for Sn, -1.2 to -0.3 eV for Ti, -1.1 to -0.3 eV for Cr, +0.3 to +0.4 eV for Fe and +0.2 to +0.9 eV for Co (at most 0.3%), and no other element was tested. A distance between such a line and another element's has that error too, and shifts between like compounds should be surer. On the molecules by which we chose the PAW files, r²SCAN's shifts differed on average from those of all-electron PySCF, whose whole core relaxes, by 0.07 eV for W (1%; 4 molecules; 0.03 eV in the final-state part alone), 0.03 eV for F (3%; 8 molecules; 0.01 eV in the final-state part alone), 0.29 eV for Mg (12%; 4 molecules; 0.07 eV in the final-state part alone) and 0.03 eV for O (2%; 8 molecules; 0.05 eV in the final-state part alone). In tests on a few insulators and semiconductors, a line moved by 0.03 eV on average and 0.16 at most with the holes twice as far apart, at the same coverage (21 holes, in PBEsol); by 0.03 eV on average and 0.10 at most with a thicker slab (9 holes, in PBEsol); by 0.01 eV on average and 0.08 at most with a finer k-mesh (15 holes, in PBEsol); by 0.03 eV on average and 0.13 at most with a cutoff of 600 eV and exact projectors (9 holes, in r²SCAN). Between our thin slabs of one compound, the distance of the substrate's own lines from each other varies by up to about 0.4 eV (0.7 in SrTiO₃). No shift of a surface species from a free molecule was checked against measurements, and such a one also has the error of the face's vacuum level. The lines are for this coverage, and include the field of the species in the other cells. In three PBEsol tests outside metals, a quarter of the coverage moved a line by 0.14 to 0.37 eV, or 14 to 27% of the species' change to the vacuum level. A line also depends on its structure: bonds 0.02 Å shorter moved one molecule's Hf 4f by 0.22 eV.", "not_calculated": "The lines of 1 further sort of atom in or beside the species.", "substrate": {"about": "Its own lines are of a hole on one atom near the clean slab's middle, which is only 2 Å under its outermost atoms, moved by their initial-state shifts to the mean of that element's atoms there.", "binding_energy_eV": {"Mg 2p3/2": {"r²SCAN": 53.14, "HSE06": 53.14, "PBEsol": 53.01}, "O 1s": {"r²SCAN": 533.87, "HSE06": 533.69, "PBEsol": 534.04}}, "electronic_permittivity_in_the_slab's_middle_in_r²SCAN": 3.1, "change_of_the_vacuum_level_from_the_clean_face's_in_r²SCAN_eV": 1.55}, "lines": [{"line": "W 4f7/2", "atom": "W1", "which_is": "W in F5W, bonded to 5 F, and to 2 O of the surface", "atoms_like_it_with_itself": 1, "bond_lengths_ang": {"F": [1.87, 1.87, 1.97, 2.0, 2.02], "surface O": [1.73, 2.24]}, "height_over_the_clean_face's_outermost_heavy_atom_ang": 2.5, "rerun": "So r²SCAN and HSE06 were run again from r²SCAN's own ground state, which stops sooner, with less of that transfer, and those are the values here. Where a transfer is real, the first value may be the better one. PBEsol's correction for the images takes the new dipole too. At first r²SCAN gave 40.85 eV.", "doubt": "Its energy was slow to settle, probably as electrons drifted into a level that the hole pulls down. So every functional's value may include some or all of that transfer, and a measured line may be split, or lie higher. ", "binding_energy_eV": {"r²SCAN": 40.97, "HSE06": 41.31, "PBEsol": 40.46}, "shifts": [{"from": "free WF6's W bonded to 6 F", "eV": {"r²SCAN": -4.9, "HSE06": -5.14, "PBEsol": -4.72}, "initial-state_part_in_r²SCAN_eV": -3.37, "final-state_part_in_r²SCAN_eV": -1.53}], "in_r²SCAN": {"bader_charge_without_and_with_the_hole_e": [3.23, 3.07], "species'_gain_of_bader_electrons_with_the_hole": 0.59, "correction_for_the_hole's_images_already_included_eV": 2.2}}, {"line": "F 1s", "atom": "F2", "which_is": "F, bonded to 5 Mg of the surface", "atoms_like_it_with_itself": 1, "bond_lengths_ang": {"surface Mg": [2.11, 2.15, 2.17, 2.29, 2.32]}, "height_over_the_clean_face's_outermost_heavy_atom_ang": -0.1, "binding_energy_eV": {"r²SCAN": 690.34, "HSE06": 690.09, "PBEsol": 690.26}, "shifts": [{"from": "free WF6's F bonded to W", "eV": {"r²SCAN": -3.06, "HSE06": -3.36, "PBEsol": -3.08}, "initial-state_part_in_r²SCAN_eV": -2.36, "final-state_part_in_r²SCAN_eV": -0.7}], "in_r²SCAN": {"bader_charge_without_and_with_the_hole_e": [-0.92, -0.1], "species'_gain_of_bader_electrons_with_the_hole": 0.08, "correction_for_the_hole's_images_already_included_eV": 1.92}}, {"line": "F 1s", "atom": "F3", "which_is": "F in F5W, bonded to W, and to Mg of the surface", "atoms_like_it_with_itself": 3, "bond_lengths_ang": {"W": [2.0], "surface Mg": [2.02]}, "height_over_the_clean_face's_outermost_heavy_atom_ang": 2.1, "binding_energy_eV": {"r²SCAN": 689.42, "HSE06": 689.33, "PBEsol": 689.41}, "shifts": [{"from": "free WF6's F bonded to W", "eV": {"r²SCAN": -3.98, "HSE06": -4.12, "PBEsol": -3.93}, "initial-state_part_in_r²SCAN_eV": -3.2, "final-state_part_in_r²SCAN_eV": -0.78}], "in_r²SCAN": {"bader_charge_without_and_with_the_hole_e": [-0.74, -0.01], "species'_gain_of_bader_electrons_with_the_hole": 0.26, "range_of_the_like_atoms'_initial-state_shifts_from_this_one_eV": [-0.15, 0.18], "correction_for_the_hole's_images_already_included_eV": 2.18}}, {"line": "F 1s", "atom": "F4", "which_is": "F in F5W, bonded to W", "atoms_like_it_with_itself": 2, "bond_lengths_ang": {"W": [1.87]}, "height_over_the_clean_face's_outermost_heavy_atom_ang": 4.0, "binding_energy_eV": {"r²SCAN": 688.91, "HSE06": 688.86, "PBEsol": 688.97}, "shifts": [{"from": "free WF6's F bonded to W", "eV": {"r²SCAN": -4.48, "HSE06": -4.59, "PBEsol": -4.37}, "initial-state_part_in_r²SCAN_eV": -3.5, "final-state_part_in_r²SCAN_eV": -0.98}], "in_r²SCAN": {"bader_charge_without_and_with_the_hole_e": [-0.59, 0.05], "species'_gain_of_bader_electrons_with_the_hole": 0.29, "range_of_the_like_atoms'_initial-state_shifts_from_this_one_eV": [0.0, 0.1], "correction_for_the_hole's_images_already_included_eV": 2.35}}, {"line": "Mg 2p3/2", "atom": "Mg5", "which_is": "surface Mg bonded to 4 O, and to 2 F of the species", "atoms_like_it_with_itself": 1, "bond_lengths_ang": {"O": [2.0, 2.05, 2.1, 2.16], "species F": [1.91, 2.32]}, "height_over_the_clean_face's_outermost_heavy_atom_ang": 0.0, "binding_energy_eV": {"r²SCAN": 53.78, "HSE06": 53.85, "PBEsol": 53.64}, "shifts": [{"from": "the substrate's own line", "eV": {"r²SCAN": 0.64, "HSE06": 0.71, "PBEsol": 0.64}, "initial-state_part_in_r²SCAN_eV": 0.36, "final-state_part_in_r²SCAN_eV": 0.28}], "in_r²SCAN": {"bader_charge_without_and_with_the_hole_e": [1.68, 2.31], "correction_for_the_hole's_images_already_included_eV": 1.95}}, {"line": "O 1s", "atom": "O6", "which_is": "surface O bonded to 5 Mg, and to W of the species", "atoms_like_it_with_itself": 1, "bond_lengths_ang": {"Mg": [2.14, 2.16, 2.23, 2.23, 2.37], "species W": [2.24]}, "height_over_the_clean_face's_outermost_heavy_atom_ang": 0.3, "binding_energy_eV": {"r²SCAN": 534.32, "HSE06": 534.23, "PBEsol": 534.47}, "shifts": [{"from": "the substrate's own line", "eV": {"r²SCAN": 0.45, "HSE06": 0.53, "PBEsol": 0.43}, "initial-state_part_in_r²SCAN_eV": 0.74, "final-state_part_in_r²SCAN_eV": -0.29}], "in_r²SCAN": {"bader_charge_without_and_with_the_hole_e": [-1.52, -0.9], "correction_for_the_hole's_images_already_included_eV": 2.03}}, {"line": "Mg 2p3/2", "atom": "Mg7", "which_is": "surface Mg bonded to 5 O, and to F of the species", "atoms_like_it_with_itself": 4, "bond_lengths_ang": {"O": [2.06, 2.12, 2.14, 2.23, 2.23], "species F": [2.02]}, "height_over_the_clean_face's_outermost_heavy_atom_ang": 0.1, "binding_energy_eV": {"r²SCAN": 53.8, "HSE06": 53.87, "PBEsol": 53.66}, "shifts": [{"from": "the substrate's own line", "eV": {"r²SCAN": 0.66, "HSE06": 0.73, "PBEsol": 0.65}, "initial-state_part_in_r²SCAN_eV": 0.36, "final-state_part_in_r²SCAN_eV": 0.3}], "in_r²SCAN": {"bader_charge_without_and_with_the_hole_e": [1.69, 2.3], "range_of_the_like_atoms'_initial-state_shifts_from_this_one_eV": [-0.21, 0.23], "correction_for_the_hole's_images_already_included_eV": 1.95}}, {"line": "Mg 2p3/2", "atom": "Mg8", "which_is": "surface Mg bonded to 4 O, and to F of the species", "atoms_like_it_with_itself": 2, "bond_lengths_ang": {"O": [2.0, 2.07, 2.07, 2.07], "species F": [2.15]}, "height_over_the_clean_face's_outermost_heavy_atom_ang": -0.1, "binding_energy_eV": {"r²SCAN": 54.33, "HSE06": 54.37, "PBEsol": 54.19}, "shifts": [{"from": "the substrate's own line", "eV": {"r²SCAN": 1.19, "HSE06": 1.23, "PBEsol": 1.19}, "initial-state_part_in_r²SCAN_eV": 0.87, "final-state_part_in_r²SCAN_eV": 0.32}], "in_r²SCAN": {"bader_charge_without_and_with_the_hole_e": [1.68, 2.27], "correction_for_the_hole's_images_already_included_eV": 1.9}}], "agreement_of_the_functionals": {"shifts_whose_sign_they_agree_on": 8, "shifts_whose_sign_they_disagree_on": 0, "their_mean_span": "0.18 eV, or 7% of the shifts' mean size"}, "clean_face's_top_atoms'_binding_energies_in_r²SCAN_eV": ["O bonded to 5 Mg, 0.0 Å deep: 533.71", "Mg bonded to 5 O, 0.0 Å deep: 53.87"], "structure": {"about": "In Å, with z along the outward normal. The atoms with lines are numbered, and the rest of the species and the slab's nearest atoms follow.", "cell_ang": [[11.866, 0.0, 0.0], [0.0, 11.866, 0.0], [0.0, 0.0, 19.0]], "atoms": ["W1 0.00 0.00 0.00", "F2 2.87 -0.11 -2.56", "F3 -1.35 -1.42 -0.38", "F4 -0.55 1.00 1.48", "Mg5 1.25 -1.77 -2.47", "O6 -0.11 -0.11 -2.23", "Mg7 -1.72 -1.66 -2.36", "Mg8 4.36 1.44 -2.55", "F -1.53 1.11 -0.55", "F 0.45 -1.05 1.47", "F 1.30 -1.42 -0.60", "O 1.27 1.12 -0.38", "Mg -1.73 1.41 -2.46", "O -0.19 -3.15 -2.55", "O 5.78 2.85 -2.51", "O 2.83 -3.09 -2.53", "O -3.16 -3.12 -2.51", "O 4.27 1.35 -4.61", "O 2.83 2.83 -2.52", "O 5.71 -0.13 -2.49", "O 1.31 -1.58 -4.56", "Mg 2.79 -0.12 -4.67", "O -3.18 -0.14 -2.55", "Mg 1.27 1.51 -2.40", "Mg 4.35 -1.70 -2.55", "O -1.64 -1.59 -4.59", "Mg -0.18 -0.13 -4.60", "Mg 1.30 -4.60 -2.54", "Mg 5.77 2.85 -4.63", "O 4.26 -1.60 -4.61", "Mg -0.19 -3.10 -4.61", "Mg -4.61 -1.62 -2.54", "Mg 7.26 1.36 -2.53", "Mg 4.28 4.34 -2.54", "O 1.32 1.33 -4.56"]}, "run_times": ["the ground state of a slab in VASP, in PBEsol and then r²SCAN and then HSE06, with its answer to a field (103 atoms): 688 s on 16 vCPUs (AMD EPYC).", "a core hole of a slab in VASP, in PBEsol and then r²SCAN and then HSE06, 8 runs (103 atoms): 428 to 895 s each on 16 vCPUs (AMD EPYC, Intel Xeon).", "a core hole of a slab in VASP, in r²SCAN and then HSE06 (103 atoms): 445 s on 16 vCPUs (AMD EPYC)."]}